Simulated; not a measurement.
{"formula": "Sr4PdGa3", "space_group": "Pmm2", "property": "Bader charges", "method": {"name": "r²SCAN, with Bader's analysis of the density", "program": "our DFT code", "known_error": "In our tests on over 100 crystals, our DFT code's and VASP's mean charges of an element differed by 0.01 e in the median, and by about 0.3 e at most, in perchlorates, where our DFT code's match a calculation with all the electrons."}, "notes": ["Sites are numbered by element in the order of the structure's list, and are given only where an element's atoms differ by 0.05 e or more.", "A Bader charge is not an oxidation state: in a salt it's usually smaller, and in an alloy it also counts how the atoms share the space.", "Our own script averages the atoms' charges, and gives any maximum of the density on a bond between two like atoms of a non-metal or metalloid to those atoms.", "Electrons between the atoms, as in an electride, count as an atom's unless the density has a maximum there."], "values": {"mean_charges_e": {"Sr": 1.28, "Pd": -1.53, "Ga": -1.2}, "charges_of_unlike_sites_e": {"Ga1": -1.3, "Ga2": -0.97, "Ga3": -1.32}, "mean_basin_volumes_Å3": {"Sr": 23.3, "Pd": 37.8, "Ga": 37.2}}, "structure": {"cell": {"a": 4.441, "b": 4.761, "c": 11.481}, "sites": [["Sr", "1a", 0, 0, 0], ["Sr", "1b", 0, 0.5, 0.4927], ["Sr", "1c", 0.5, 0, 0.7133], ["Sr", "1d", 0.5, 0.5, 0.2105], ["Pd", "1a", 0, 0, 0.2996], ["Ga", "1b", 0, 0.5, 0.7953], ["Ga", "1c", 0.5, 0, 0.4044], ["Ga", "1d", 0.5, 0.5, 0.9154]], "relaxed_in": "r²SCAN", "starting_structure": "a calculated one from the Alexandria database"}, "ground_state": {"method": "r²SCAN", "program": "our DFT code", "energy_above_hull_meV_per_atom": 21, "magnetic_order": "none"}, "run_times": {"this_property": ["Our DFT code, r²SCAN single point with Bader charges (8 atoms, 384 k-points): 45 s on 4 vCPUs (AMD EPYC)."]}}